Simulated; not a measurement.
{"formula": "C21H18Si", "space_group": "P-1", "property": "band gap", "method": {"name": "HSE06, without phonons or spin–orbit coupling, but for the values that name the coupling", "program": "dft", "known_error": "In our tests on crystals of molecules or rare-gas atoms, HSE06's gap was 2 to 4.6 eV narrower than our G₀W₀'s and 3.8 narrower than one measured band gap, though 0.3 above one edge of absorption."}, "notes": ["Coordinates of k are in the reciprocal axes of the conventional cell."], "structure": {"cell": {"a": 9.548, "b": 9.475, "c": 10.069, "alpha": 77.94, "beta": 64.23, "gamma": 72.66}, "sites": [["Si", "2i", 0.1331, 0.2088, 0.086], ["C", "2i", 0.0881, 0.7198, 0.8182], ["C", "2i", 0.0713, 0.2215, 0.8284], ["C", "2i", 0.1142, 0.2088, 0.6798], ["C", "2i", 0.1566, 0.5827, 0.7579], ["C", "2i", 0.1729, 0.0228, 0.3332], ["C", "2i", 0.1915, 0.8033, 0.81], ["C", "2i", 0.1753, 0.4258, 0.345], ["C", "2i", 0.1865, 0.1846, 0.8886], ["C", "2i", 0.2014, 0.028, 0.1836], ["C", "2i", 0.2143, 0.8899, 0.4123], ["C", "2i", 0.2082, 0.3909, 0.2245], ["C", "2i", 0.2403, 0.3514, 0.0815], ["C", "2i", 0.2725, 0.8947, 0.1161], ["C", "2i", 0.2743, 0.1608, 0.5878], ["C", "2i", 0.2837, 0.7588, 0.3432], ["C", "2i", 0.322, 0.5304, 0.6919], ["C", "2i", 0.3124, 0.7611, 0.1951], ["C", "2i", 0.3565, 0.7504, 0.7462], ["C", "2i", 0.3473, 0.1347, 0.7941], ["C", "2i", 0.3908, 0.1239, 0.6451], ["C", "2i", 0.4219, 0.614, 0.6867], ["H", "2i", 0.0541, 0.7385, 0.1023], ["H", "2i", 0.0222, 0.2372, 0.6365], ["H", "2i", 0.0808, 0.5151, 0.762], ["H", "2i", 0.1157, 0.1237, 0.3893], ["H", "2i", 0.1426, 0.9112, 0.8537], ["H", "2i", 0.147, 0.4561, 0.4514], ["H", "2i", 0.1912, 0.8881, 0.528], ["H", "2i", 0.2071, 0.4504, 0.0126], ["H", "2i", 0.2949, 0.8946, 0.0008], ["H", "2i", 0.3144, 0.6556, 0.406], ["H", "2i", 0.3082, 0.1535, 0.4714], ["H", "2i", 0.3722, 0.4234, 0.6467], ["H", "2i", 0.3636, 0.6582, 0.1424], ["H", "2i", 0.3686, 0.3056, 0.0217], ["H", "2i", 0.4346, 0.8156, 0.7421], ["H", "2i", 0.4407, 0.1057, 0.8361], ["H", "2i", 0.4492, 0.4259, 0.3628], ["H", "2i", 0.5159, 0.0884, 0.5732]], "relaxed_in": "r²SCAN+rVV10", "starting_structure": "a measured one from the Crystallography Open Database"}, "values": {"band_gap_eV": 4.98, "gap_type": "direct", "valence_top_at": "Γ", "conduction_bottom_at": "Γ", "least_direct_gap_eV": 4.98, "band_gap_with_spin_orbit_eV": 4.98}, "ground_state": {"method": "r²SCAN+rVV10", "program": "dft", "energy_above_hull_meV_per_atom": 211, "band_gap_eV": 4.16, "magnetic_order": "none"}, "notes_on_the_results": {"notes": ["The valence bands are as high at a point near k = (0.25, 0, 0.08), to within 0.01 eV.", "Spin–orbit coupling doesn't change the gap in r²SCAN on this structure, and so is taken not to change HSE06's.", "The remaining notes are on the crystal's structure and ground state.", "Its volume ends 5% smaller than in the measured structure from which it began. The calculation leaves out thermal and zero-point expansion."]}, "run_times": {"this_property": ["HSE06 single point with band energies (80 atoms, 8 k-points, bands at 5 k-points): 33 s on 32 vCPUs (Intel Xeon).", "r²SCAN single point, 2 runs (80 atoms): 13 s (18 k-points) and 14 s (60 k-points) on 16 vCPUs.", "r²SCAN single point with band energies, 2 runs (80 atoms, 18 k-points): 20 s (bands at 29 k-points) and 59 s (bands at 68 k-points) on 16 vCPUs (Intel Xeon).", "r²SCAN+SOC single point with band energies (80 atoms, 18 k-points, with a search for the band edges over many further k-points): 48 s on 16 vCPUs (Intel Xeon).", "Together these used 59 vCPU-minutes.", "Of these, the runs added for a study of the band edges with spin–orbit coupling (methods run: r²SCAN, r²SCAN+SOC) used 41 vCPU-minutes.", "A calculation may also rest on runs that weren't added for it."]}}